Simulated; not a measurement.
{"series": "Loss of Cl from InClₙ(OiPr)₃₋ₙ as a radical, in the gas", "what_changes": "the number of Cl ligands, n", "about": "These values are gathered from the members' own records, and the series may have further members that aren't given here. A pair of members is compared in the methods that have both. The methods disagree on it if two put it in opposite orders, each by more than any stated margin, and it's otherwise too close to tell if one is within that margin. Signs are counted likewise. A percentage is null where the mean size is within the margin. Agreement between methods doesn't show that they're right.", "quantities": [{"quantity": "the reaction's enthalpy at 298 K, in kJ/mol", "methods_and_checks": ["Single points, in Gaussian bases, on PBE0-D3(BJ) structures, with shared vibrational and spin–orbit terms. CCSD(T) is in a triple-zeta basis, with MP2's correction to quadruple zeta. A member may never have been made. The check that follows covers only the members that are marked as within it. On 36 measured main-group bond enthalpies (nearly all to H, halogens or alkyls, and none of them to Ga or In), ωB97M-V is off by a mean of 10 kJ/mol (3.1%), and passes the marks that were set beforehand."], "members": [{"member": "InCl(OiPr)2", "ωB97M-V": 378.0, "PBE0-D3(BJ)": 364.3, "r²SCAN-D4": 361.2, "ωB97M(2)": 375.8, "CCSD(T)": 370.8}, {"member": "InCl3", "ωB97M-V": 361.9, "PBE0-D3(BJ)": 352.0, "r²SCAN-D4": 352.8, "ωB97M(2)": 360.0, "CCSD(T)": 353.5}], "agreement": {"margin": 4.0, "all methods": {"on_each_member's_sign": {"agree": 2, "disagree": 0}, "on_each_pair's_order": {"agree": 1, "disagree": 0}}, "PBE0-D3(BJ) against ωB97M-V": {"on_each_member's_sign": {"agree": 2, "disagree": 0}, "on_each_pair's_order": {"agree": 1, "disagree": 0}, "mean_difference": -11.8, "mean_absolute_difference_as_percent_of_the_mean_size": 3.2, "mean_absolute_difference_in_changes_between_members_as_percent_of_their_mean_size": 23.6}, "r²SCAN-D4 against ωB97M-V": {"on_each_member's_sign": {"agree": 2, "disagree": 0}, "on_each_pair's_order": {"agree": 1, "disagree": 0}, "mean_difference": -12.9, "mean_absolute_difference_as_percent_of_the_mean_size": 3.5, "mean_absolute_difference_in_changes_between_members_as_percent_of_their_mean_size": 47.8}, "ωB97M(2) against ωB97M-V": {"on_each_member's_sign": {"agree": 2, "disagree": 0}, "on_each_pair's_order": {"agree": 1, "disagree": 0}, "mean_difference": -2.05, "mean_absolute_difference_as_percent_of_the_mean_size": 0.6, "mean_absolute_difference_in_changes_between_members_as_percent_of_their_mean_size": 1.9}, "CCSD(T) against ωB97M-V": {"on_each_member's_sign": {"agree": 2, "disagree": 0}, "on_each_pair's_order": {"agree": 1, "disagree": 0}, "mean_difference": -7.8, "mean_absolute_difference_as_percent_of_the_mean_size": 2.1, "mean_absolute_difference_in_changes_between_members_as_percent_of_their_mean_size": 7.5}}}, {"quantity": "the length of the bond that breaks, in Å", "methods_and_checks": ["Relaxed in PBE0-D3(BJ), in the DFT code. On 33 measured gas-phase bond lengths, PBE0-D3(BJ) is off by a mean of 0.009 Å (0.5%), and passes the marks that were set beforehand."], "members": [{"member": "InCl(OiPr)2", "PBE0-D3(BJ)": 2.318}, {"member": "InCl3", "PBE0-D3(BJ)": 2.295}]}]}